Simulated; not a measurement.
{"formula": "Li2HPO3·H2O", "space_group": "P2_1/c", "property": "point defect", "of": {"defect": "interstitial Li"}, "method": {"name": "r²SCAN+rVV10 supercell at one k-point, searched from several starting structures in PBEsol, corrected for its size, and set against HSE06's band edges", "program": "VASP 6.6.1, with our DFT code for the band edges and the permittivity, and pydefect 0.10.1 for the correction"}, "notes": ["Charges from +1 to −1 were calculated, in a supercell of 160 atoms whose images lie 10.0 Å apart. There, at one mean-value k-point, away from Γ, VASP relaxed eight defect structures with PBEsol, and then, with r²SCAN+rVV10, the best at each charge that the defect held. A relaxation stops, often at its first step in the second functional, once it is predicted to gain under 4 meV more in the first or 8 meV in the second, and that gain is counted. One that runs out of steps may have up to 50 meV left. The size correction (after Kumagai and Oba) uses a static permittivity of 4.0 to 5.9 by axis.", "By these energies the crystal can't form from H₂ and O₂ at 1000 K and 1 bar (−0.71 eV for H and −1.10 eV for O), so, of the growths that its competing phases allow, the one that needs the least of those gases is taken, whether or not it is the best. These energies put the crystal 17 meV per atom above its competing phases of other formulas, which is within the functional's error, so it is taken as level with them, which narrows the chemical potentials' range or fixes them. From its element at 0 K, whatever else that would form, it costs 2.54 eV less.", "Only its likeliest places were calculated, so a lower one may have been missed. Only the nearest neighbours are listed, so longer bonds may be left out. HSE06 often makes so wide a gap too narrow, by a few tenths of an eV or, in the widest, by over 2 eV, so levels may lie further from one edge or both than is given, and one just inside the true gap may be missed. The edges' error also passes into the formation energies of charged states, and of those with a shallow or localised carrier.", "The remaining notes are on the crystal's structure and ground state.", "The gap in r²SCAN+rVV10 is typically 20 to 30% too narrow, by our tests."], "caution": "Some of these results are doubtful; see the notes after them.", "structure": {"cell": {"a": 4.985, "b": 8.975, "c": 16.646, "beta": 93.41}, "sites": [["Li", "4e", 0.1771, 0.1478, 0.0468], ["Li", "4e", 0.1887, 0.6796, 0.6114], ["Li", "4e", 0.3047, 0.6686, 0.9461], ["Li", "4e", 0.3069, 0.1569, 0.4399], ["H", "4e", 0.0755, 0.7358, 0.2511], ["H", "4e", 0.2271, 0.0111, 0.8078], ["H", "4e", 0.2271, 0.0632, 0.288], ["H", "4e", 0.3062, 0.0225, 0.6818], ["H", "4e", 0.2884, 0.0802, 0.1984], ["H", "4e", 0.3886, 0.7341, 0.2426], ["P", "4e", 0.2002, 0.0113, 0.602], ["P", "4e", 0.3023, 0.0019, 0.8905], ["O", "4e", 0.1054, 0.5066, 0.8952], ["O", "4e", 0.18, 0.6394, 0.4222], ["O", "4e", 0.185, 0.1425, 0.9276], ["O", "4e", 0.2238, 0.7112, 0.7281], ["O", "4e", 0.2623, 0.1378, 0.2473], ["O", "4e", 0.3021, 0.1481, 0.5581], ["O", "4e", 0.3106, 0.6331, 0.0671], ["O", "4e", 0.3907, 0.0002, 0.1028]], "relaxed_in": "r²SCAN+rVV10", "starting_structure": "a calculated one from the Materials Project"}, "values": {"host_band_gap_eV": 7.91, "stable_charges": [1], "further_charges_may_be_stable": true, "transition_levels": [], "formation_energy_with_fermi_level_at_valence_band_top_eV": {"+1": -2.48}, "formation_energy_with_fermi_level_in_mid_gap_eV": 1.47, "growth_for_these_energies": {"chemical_potentials_from_elements_at_0_K_eV": {"Li": -2.54}, "in_equilibrium_with": ["the phases into which the crystal would decompose, in its place", "solid Li₃PO₄ from the Materials Project", "solid LiH₂PO₄ from the Materials Project"]}}, "ground_state": {"method": "r²SCAN+rVV10", "program": "our DFT code", "energy_above_hull_meV_per_atom": 18, "magnetic_order": "none"}, "notes_on_the_results": {"notes": ["Aligned by the mean electrostatic potential, HSE06's valence-band top lies 0.72 eV below r²SCAN+rVV10's, and its conduction-band bottom 0.39 eV above r²SCAN+rVV10's, whose gap is 6.81 eV with the supercell's settings. Unless it is said below, a deep level stays put while those edges move, so its depth changes by that edge's shift.", "At a charge of +1, it has 4 O at 1.90 to 2.24 Å, 1 Li at 2.19 Å and 2 H at 2.21 to 2.26 Å. At a charge of −1, it has 3 O at 1.88 to 2.04 Å and 2 H at 2.12 to 2.28 Å, and 2 H atoms have moved 1.5 to 1.8 Å off their sites.", "At a charge of −1 the defect has more electrons than its kind usually holds. The extra electrons may be trapped on the host's atoms beside it, and no run shows whether they would be lower if trapped far away.", "A charge more negative than 0 would be unusual for this defect, and isn't counted. Whether a charge more negative than +1 is stable isn't known, since that turns on an energy that this method can't give.", "These numbers aren't settled, and are only for information. With the Fermi level at the valence-band top, the formation energy came out at 3.74 eV at a charge of 0 and 6.78 eV at −1. Counted from the valence-band top, the runs put the level (+1/−1) at 4.63 eV.", "With the Fermi level less than 2.48 eV above the valence-band top its energy is below zero, so it would form until it had pushed the Fermi level back."], "on_the_method": {"known_error": "This sort of defect wasn't checked systematically, but donors' levels deeper than 0.1 eV were 0.4 eV from measured ones on average, and anion vacancies' 0.6 eV; formation energies were 0.5 eV off for Schottky and Frenkel pairs, nearly all in halides, and a like calculation of neutral oxygen vacancies was 0.8 eV off."}}, "run_times": {"this_property": ["Our DFT code, r²SCAN single point, 2 runs (80 atoms): 9 s (16 k-points) and 26 s (60 k-points) on 16 vCPUs (AMD EPYC).", "Our DFT code, r²SCAN single point with band energies, 3 runs (80 atoms): from 11 s (16 k-points, bands at 5 k-points) to 33 s (16 k-points, bands at 44 k-points) on 16 vCPUs (AMD EPYC), summing to 57 s.", "Our DFT code, HSE06 single point with band energies (80 atoms, 8 k-points, bands at 2 k-points): 3.5 min on 32 vCPUs (AMD EPYC).", "Our DFT code, r²SCAN DFPT Γ-point phonons, permittivity and Born charges with their ground state (80 atoms, 16 k-points, further k-points of its own for the field's response): 4.7 min on 16 vCPUs (AMD EPYC).", "pydefect, finite-size charge corrections, 9 runs: 2 to 4 s each on 4 vCPUs, summing to 30 s.", "Its runs, timed or not, include those on the perfect crystal, and any on an element, but not those behind its hull of competing phases."]}}